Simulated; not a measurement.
{"formula": "WO3", "space_group": "P-1", "property": "band gap", "method": {"name": "HSE06, without phonons or spin–orbit coupling, but for the values that name the coupling", "program": "dft", "known_error": "In our tests on 25 oxides of early transition metals to which it gave 2 to 4 eV, HSE06 missed the measured gap, mostly an edge of absorption, by 0.4 eV on average, and was usually too wide."}, "notes": ["The change that spin–orbit coupling makes to the gap is from HSE06 made self-consistent with it."], "structure": {"cell": {"a": 7.361, "b": 7.525, "c": 7.734, "alpha": 89.02, "beta": 89.31, "gamma": 89.33}, "sites": [["W", "2i", 0.2429, 0.022, 0.284], ["W", "2i", 0.2488, 0.5244, 0.2167], ["W", "2i", 0.2514, 0.5292, 0.7192], ["W", "2i", 0.257, 0.0267, 0.7815], ["O", "2i", -0.0001, 0.9667, 0.2828], ["O", "2i", 0.0019, 0.4663, 0.7805], ["O", "2i", 0.2178, 0.5351, 0.4947], ["O", "2i", 0.2154, 0.0342, 1.0052], ["O", "2i", 0.2169, 0.2586, 0.276], ["O", "2i", 0.214, 0.7588, 0.7693], ["O", "2i", 0.2855, 0.7589, 0.2246], ["O", "2i", 0.2835, 0.2585, 0.731], ["O", "2i", 0.2823, 0.488, 0.9947], ["O", "2i", 0.2843, 0.9871, 0.5054], ["O", "2i", 0.4979, 0.4655, 0.282], ["O", "2i", 0.4996, 0.0331, 0.2153]], "relaxed_in": "r²SCAN", "starting_structure": "a measured one from the Crystallography Open Database"}, "values": {"band_gap_eV": 2.99, "gap_type": "direct", "valence_top_at": "Γ", "conduction_bottom_at": "Γ", "least_direct_gap_eV": 2.99, "band_gap_with_spin_orbit_eV": 2.96, "least_direct_gap_with_spin_orbit_eV": 2.96}, "measured": ["Measured: band gap 2.6 eV (δ (triclinic), before transition to ε phase near -40 C).", "Measured: band gap 2.75 eV (triclinic delta)."], "ground_state": {"method": "r²SCAN", "program": "dft", "energy_above_hull_meV_per_atom": 0, "band_gap_eV": 2.11, "band_gap_with_spin_orbit_eV": 2.06, "magnetic_order": "none"}, "run_times": {"this_property": ["HSE06 single point (32 atoms, 3×3×3 k-mesh): 31 s on 32 vCPUs (AMD EPYC).", "HSE06 single point (32 atoms, 12 k-points): 18 s on 16 vCPUs (AMD EPYC).", "HSE06+SOC single point (32 atoms, 12 k-points): 87 s on 32 vCPUs (Intel Xeon).", "Together these used 68 vCPU-minutes."]}}